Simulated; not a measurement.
{"formula": "Hf2SiAsTe2", "space_group": "P-4m2", "property": "one free layer's structure and bands, and the energy to peel it off the crystal", "method": {"name": "r²SCAN+rVV10", "program": "dft", "known_error": "In our tests its exfoliation energies lay within the wide scatter of measurements for three crystals and 35% under the one measurement for a fourth, and of gapless layers only graphene has been compared, whose work function it put 0.3 eV too low."}, "notes": ["The layer's values leave out spin–orbit coupling.", "The shortest contact between the crystal's layers is Te–Te.", "The layer was relaxed with about 14 Å of vacuum between its images, keeping its symmetry, and wasn't tested for distortions or unstable vibrations. Its cell is converged to about 0.3% by its stress, with any steps made between relaxations in fixed cells.", "The space group and the ground state are the bulk crystal's, as are the sizes of the errors in the later notes, though their warnings about the method hold for the layer too."], "structure": {"free_layer": {"layer_group_in_its_standard_setting": "p-4m2", "cell": {"a": 3.704, "b": 3.704, "gamma": 90.0}, "columns": ["element", "x", "y", "height_Å"], "atoms": [["Hf", 0.5, 0.0, -2.042], ["Hf", 0.0, 0.5, 2.042], ["Si", 0.0, 0.0, 0.0], ["As", 0.5, 0.5, 0.0], ["Te", 0.0, 0.5, -3.432], ["Te", 0.5, 0.0, 3.432]], "relaxed_in": "r²SCAN+rVV10"}, "bulk_crystal": {"cell": {"a": 3.71, "c": 9.997}, "sites": [["Hf", "2g", 0, 0.5, 0.204], ["Si", "1a", 0, 0, 0], ["As", "1b", 0.5, 0.5, 0], ["Te", "2g", 0, 0.5, 0.6586]], "relaxed_in": "r²SCAN+rVV10", "starting_structure": "a calculated one, made by putting other elements into a structure from the Materials Project or the Crystallography Open Database and relaxing it with the learned potential PET-OMat"}}, "values": {"exfoliation_energy_meV_per_Å2": 25.5, "exfoliation_energy_meV_per_atom": 58, "layer_band_gap_eV": 0.0, "layer_states_at_fermi_level_per_eV_per_atom": 0.21, "layer_work_function_eV": 4.51, "layer_magnetic_order": "none", "layer_thickness_between_outermost_nuclei_Å": 6.86, "layer_strain_when_freed_percent": -0.2, "layer_spacing_in_the_crystal_Å": 10.0, "shortest_contact_between_layers_Å": 4.11}, "ground_state": {"method": "r²SCAN+rVV10", "program": "dft", "energy_above_hull_meV_per_atom": 40, "magnetic_order": "none"}, "run_times": {"this_property": ["r²SCAN+rVV10 single point, 5 runs (6 atoms): from 14 s (225 k-points, cell with vacuum) to 34 s (225 k-points, spin-polarised, cell with vacuum) on 4 vCPUs (AMD EPYC), summing to 2.2 min.", "r²SCAN+rVV10 single point (6 atoms, 1,575 k-points): 26 s on 16 vCPUs (AMD EPYC).", "r²SCAN+rVV10 relaxation in a fixed cell, 3 runs (6 atoms, 225 k-points, cell with vacuum): from 12 s to 13 s (both of those: 5 steps) on 16 vCPUs (AMD EPYC), summing to 37 s.", "r²SCAN+rVV10 single point with band energies (6 atoms, 225 k-points, bands at 100 k-points, cell with vacuum): 13 s on 16 vCPUs (AMD EPYC).", "Together these used 29 vCPU-minutes."]}}